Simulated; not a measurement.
{"formula": "Sr3BiN", "space_group": "P6_3/mmc", "property": "refractive index and optical absorption", "method": {"name": "r²SCAN with spin–orbit coupling, by independent particles, with the shift that would give HSE06's gap without the coupling, and without excitons, local fields or phonons", "program": "dft", "known_error": "In our tests it missed 15 measured gaps of compounds of Tl, Pb or Bi by 0.4 eV on average, mostly too low, and eight refractive indices were 4% too high."}, "notes": ["Each transition is smeared by 0.1 eV, which limits how well an onset is placed.", "The remaining notes are on the crystal's structure and ground state.", "Without spin–orbit coupling, the gap in r²SCAN+rVV10 of a compound of Pb, Bi or Po can be far wider than the real one, as it is in PbTe and Bi₂Te₃.", "With spin–orbit coupling a gap in r²SCAN+rVV10 is usually too narrow, so it needn't be nearer the real one than the gap without."], "caution": "Some of these results are doubtful; see the notes after them.", "structure": {"cell": {"a": 7.279, "c": 6.34}, "sites": [["Sr", "6h", 0.8455, 0.691, 0.25], ["Bi", "2c", "1/3", "2/3", 0.25], ["N", "2a", 0, 0, 0]], "relaxed_in": "r²SCAN+rVV10", "starting_structure": "a calculated one from the Alexandria database"}, "values": {"refractive_index_at_long_wavelengths": 3.08, "electronic_permittivity": 9.5, "refractive_index_at_589_nm": 3.48, "refractive_index_at_589_nm_by_polarisation": {"across c": 3.54, "along c": 3.38}, "birefringence_at_long_wavelengths": 0.212, "birefringence_at_589_nm": 0.164, "abbe_number": null, "onset_of_direct_absorption_at_1_per_μm_eV": 0.89, "onset_above_band_gap_eV": 0.18, "onset_of_direct_absorption_at_10_per_μm_eV": 1.74, "direct_absorption_at_589_nm_per_μm": 18, "efficiency_of_an_ideal_solar_cell_0.5_μm_thick_by_direct_absorption_percent": 21.1}, "ground_state": {"method": "r²SCAN+rVV10", "program": "dft", "energy_above_hull_meV_per_atom": 19, "magnetic_order": "none"}, "notes_on_the_results": {"notes": ["Every transition is moved up by 0.10 eV, which without the coupling would make the least direct gap 0.90 eV, as in HSE06. The coupling narrows r²SCAN's least direct gap by 0.19 eV, to 0.62 eV, which the shift makes 0.72 eV. It narrows r²SCAN's band gap by 0.19 eV, and the same change turns the 0.90 eV in HSE06 into 0.72 eV.", "Some polarisation reaches 1 per μm at 0.78 eV, and at 1.00 eV all of them do, a spread of 0.22 eV. By axis, it is first reached at 1.00 eV across c and 0.78 eV along c.", "Up to 8 eV, the mean ε₂, smoothed by 0.1 eV, has a peak of 13 at 3.0 eV.", "Light of 589 nm lies above the direct gap, so the index there is the real part of a complex one, which we haven't tested and which can change fast with the wavelength. The mean index rises by 0.1598 from 656 to 486 nm, for an Abbe number of 15.5, which doesn't count, since the crystal absorbs at or near those wavelengths.", "Sunlight (AM1.5G) offers 59.8 mA/cm² above the band gap of 0.72 eV, of which a film 500 nm thick on a mirror, with no reflection at its front, absorbs 52.5. With only the radiative loss of a perfect absorber with that gap, a film's efficiency would be 21.1%.", "Without the coupling, by the same functional and shift, absorption would reach 1 per μm at 1.10 eV, which is 0.20 eV above its band gap of 0.90 eV; the spread between polarisations would be 0.40 eV; at 589 nm the absorption would be 13 per μm and the index 3.60; a film's efficiency would be 25.4%.", "HSE06's own gap with the coupling is 0.61 eV, where this spectrum takes 0.72.", "The remaining notes are on the crystal's structure and ground state.", "The crystal lies 19 meV per atom above another structure of this formula, one from the Materials Project in space group Pm-3m."]}, "run_times": {"this_property": ["r²SCAN single point, 2 runs (10 atoms): 9 s (4×4×4 k-mesh) and 11 s (150 k-points) on 4 vCPUs (AMD EPYC).", "r²SCAN single point with band energies, 2 runs (10 atoms, 5×5×5 k-mesh): 10 s (bands at 3 k-points) and 22 s (bands at 68 k-points) on 4 vCPUs (AMD EPYC).", "HSE06 single point (10 atoms, 80 k-points): 16 s on 16 vCPUs (AMD EPYC).", "r²SCAN+SOC single point with band energies (10 atoms, 80 k-points, with a search for the band edges over many further k-points): 8 s on 16 vCPUs (AMD EPYC).", "r²SCAN+SOC ground state and band symmetries (10 atoms, 4×4×4 k-mesh): 33 s on 16 vCPUs (AMD EPYC).", "r²SCAN+SOC single point with independent-particle optics (10 atoms, 150 k-points, 9,600-point k-mesh for the optics, 264 bands): 12 min on 16 vCPUs (AMD EPYC).", "r²SCAN single point with independent-particle optics (10 atoms, 150 k-points, 9,600-point k-mesh for the optics, 132 bands): 90 s on 16 vCPUs (AMD EPYC).", "r²SCAN single point with independent-particle optics (10 atoms, 150 k-points, 132 bands, k·p interpolation between the k-points): 50 s on 4 vCPUs (AMD EPYC).", "Together these used 4.0 vCPU-hours."]}}